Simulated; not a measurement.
{"formula": "Sr8Bi4H2O", "space_group": "I4/mmm", "property": "spin–orbit splittings at the band edges", "method": {"name": "r²SCAN with spin–orbit coupling", "program": "dft", "known_error": "In our tests on 11 semiconductors with no atom heavier than tellurium, r²SCAN's split-off energies were typically 5% under the measured ones (in Carrier and Wei, arXiv:cond-mat/0403409), while its gaps are usually too narrow, and its spin splittings have had only one test against measurement (Sakano et al., arXiv:1205.3005)."}, "notes": ["The bands, and so the gap, were made self-consistent with spin–orbit coupling, with no atom moved.", "The crystal has an inversion, which with time reversal keeps every level twofold, so no band's spins are split.", "Coordinates of k are in the reciprocal axes of the conventional cell.", "The remaining notes are on the crystal's structure and ground state.", "Without spin–orbit coupling, the gap in r²SCAN+rVV10 of a compound of Pb, Bi or Po can be far wider than the real one, as it is in PbTe and Bi₂Te₃.", "With spin–orbit coupling a gap in r²SCAN+rVV10 is usually too narrow, so it needn't be nearer the real one than the gap without."], "values": {"r²SCAN_gap_without_the_coupling_eV": 1.29, "r²SCAN_gap_with_the_coupling_eV": 0.81, "valence_top_at": "zone-boundary point k = (0, 0, 1)", "conduction_bottom_at": "zone-boundary point k = (0.5, 0.5, 0)", "valence_spin_splitting_meV": 0, "valence_spin_splitting_coefficient_α_eV_Å": 0, "conduction_spin_splitting_meV": 0, "conduction_spin_splitting_coefficient_α_eV_Å": 0}, "structure": {"cell": {"a": 4.951, "c": 36.066}, "sites": [["Sr", "4c", 0, 0.5, 0], ["Sr", "4d", 0, 0.5, 0.25], ["Sr", "4e", 0, 0, 0.0827], ["Sr", "4e", 0, 0, 0.3396], ["Bi", "4e", 0, 0, 0.1788], ["Bi", "4e", 0, 0, 0.4326], ["O", "2a", 0, 0, 0], ["H", "4e", 0, 0, 0.2714]], "relaxed_in": "r²SCAN+rVV10", "starting_structure": "a calculated one, made by putting other elements into a structure from the Materials Project or the Crystallography Open Database and relaxing it with the learned potential PET-OMat"}, "ground_state": {"method": "r²SCAN+rVV10", "program": "dft", "energy_above_hull_meV_per_atom": 3, "magnetic_order": "none"}, "notes_on_the_results": {"notes": ["Without the coupling, neither edge is a threefold level that lies clear of the other bands, so no split-off energy is given."]}, "run_times": {"this_property": ["r²SCAN single point, 2 runs (15 atoms): 12 s (25 k-points) and 21 s (81 k-points) on 4 vCPUs (Intel Xeon).", "r²SCAN single point with band energies, 2 runs (15 atoms, 25 k-points): 17 s (bands at 12 k-points) and 29 s (bands at 32 k-points) on 4 vCPUs (Intel Xeon).", "r²SCAN+SOC single point with band energies (15 atoms, 25 k-points, with a search for the band edges over many further k-points): 18 s on 16 vCPUs (Intel Xeon).", "Together these used 10 vCPU-minutes."]}}